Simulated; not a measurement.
{"material": "amorphous Si₀.₉Al₀.₁O₁.₁₉N₀.₅₁ on 4H-SiC", "family": "amorphous insulators on GaN and silicon carbide", "design": {"channel": "4H-SiC", "host": "Si", "guest": "Al", "share": 0.1, "nitrogen": 0.3}, "what": "one periodic stack of amorphous Si₀.₉Al₀.₁O₁.₁₉N₀.₅₁ and 4H-SiC(0001), with two interfaces", "formula": "Al4C120H24N24O56Si157", "method": "Quenched from the melt with the learned potential PET-MAD, and partly relaxed in r²SCAN with the channel's inner planes held. The barriers use this stack's line-up, HSE06 edges for the channel, and dielectric-dependent PBE0 edges for the vibrating glass. The channel is two mirrored halves, whose backs are capped with hydrogen and face each other across a gap.", "check_against_measurements": {"summary": "Barriers for holes were compared with 18 photoemission values from three groups, mostly of simple oxides on GaN. A change of insulator within one group's values was 0.63 eV off, against 1.03 eV for predicting no change, but among the metal oxides alone it was hardly better than predicting no change. Barriers for electrons failed the same check (1.6 eV off, no better than no change), and oxynitrides, the interface's own dipole and the other properties are unchecked.", "properties": {"barrier for holes": {"bar": "missed, with an error in a change of 0.63 eV, where 0.5 was allowed and predicting no change gives 1.03", "least_change_taken_as_resolved": "0.65 eV"}}, "failed": {"barrier for electrons": "an error in a change of 1.63 eV, against a bar of 0.50 and 1.60 for predicting no change"}}, "known_limit": "Against 12 measured cases on GaN and SiC, ten of this method's conduction edges were within about 0.8 eV, as often high as low. MgO's was about 3 eV too low, and that of an oxide of Al and Ti 1.5 eV too high. So a change in the barrier for electrons between insulators was no better than predicting none.", "caveats": ["By our own rule, a cell is partly crystallised if its cations' strongest Bragg peak is over half a perfect crystal's. Glassy ones have 0.15 to 0.4 of it, and some lie between.", "The hybrid's gaps of these glasses can miss those of real films by about 2 eV either way. Silica's is 9.9 eV against a measured 8.9 (Afanas'ev and Stesmans, 2000), and MgO's barriers on GaN are 2.3 eV for holes and 0.1 for electrons, against a measured 1.2 and 2.8 (Supardan and colleagues, 2019)."], "against_photoemission": "This very pair wasn't compared. In the check's SiO₂ on 4H-SiC, the insulator's conduction edge over the channel's valence edge is 0.13 eV above one group's measured value, and the barrier for holes is 0.88 eV above one group's measured value. Nitrogen moves the valence edge, and this design may miss by another amount.", "quench_ps": 13.8, "partly_crystallised": false, "strongest_bragg_peak_of_the_cations": 0.258, "barriers_ev": {"electrons": 2.164, "holes": 1.809}, "r2scan_gap_at_one_k_point_ev": 2.073, "largest_force_left_ev_angstrom": 0.054, "structure_from_learned_potential": {"lattice_angstrom": [[9.228, 5.328, 0.0], [-9.228, 5.328, 0.0], [0.0, 0.0, 44.563]], "sites_fractional": [["Si", 0.9977, 0.5033, 0.6164], ["Si", 0.1571, 0.8283, 0.6164], ["Si", 0.0029, 0.0039, 0.6163], ["Si", 0.1617, 0.3301, 0.6163], ["Si", 0.3373, 0.6722, 0.6157], ["Si", 0.3367, 0.1722, 0.6148], ["Si", 0.4999, 0.5036, 0.6147], ["Si", 0.6671, 0.8358, 0.6126], ["Si", 0.5008, 0.9993, 0.6137], ["Si", 0.6688, 0.3324, 0.6149], ["Si", 0.8207, 0.6604, 0.6157], ["Si", 0.8328, 0.1711, 0.6142], ["C", 0.1667, 0.6673, 0.6024], ["C", 0.3292, 0.9983, 0.603], ["C", 0.1678, 0.1683, 0.601], ["C", 0.3298, 0.4995, 0.6028], ["C", 0.4996, 0.8338, 0.5989], ["C", 0.5038, 0.3371, 0.6012], ["C", 0.6638, 0.6677, 0.5998], ["C", 0.8365, 0.0046, 0.6016], ["C", 0.6651, 0.1665, 0.6], ["C", 0.8321, 0.5006, 0.6005], ["C", 0.993, 0.8317, 0.6023], ["C", 0.0003, 0.3376, 0.6014], ["Si", 0.1665, 0.6665, 0.5591], ["Si", 0.3319, 0.9992, 0.5591], ["Si", 0.1667, 0.1669, 0.5586], ["Si", 0.3323, 0.4997, 0.5591], ["Si", 0.4996, 0.8331, 0.5576], ["Si", 0.5011, 0.3342, 0.5585], ["Si", 0.6665, 0.6665, 0.558], ["Si", 0.8344, 0.0012, 0.5586], ["Si", 0.6665, 0.1668, 0.558], ["Si", 0.8332, 0.5001, 0.5585], ["Si", 0.9985, 0.833, 0.5591], ["Si", 0.0003, 0.3347, 0.5587], ["C", 0.1667, 0.5, 0.5444], ["C", 0.3333, 0.8333, 0.5444], ["C", 0.1667, 1.0, 0.5444], ["C", 0.3333, 0.3333, 0.5444], ["C", 0.5, 0.6667, 0.5444], ["C", 0.5, 0.1667, 0.5444], ["C", 0.6667, 0.5, 0.5444], ["C", 0.8333, 0.8333, 0.5444], ["C", 0.6667, 1.0, 0.5444], ["C", 0.8333, 0.3333, 0.5444], ["C", 0.0, 0.6667, 0.5444], ["C", 0.0, 0.1667, 0.5444], ["Si", 0.1667, 0.5, 0.5019], ["Si", 0.3333, 0.8333, 0.5019], ["Si", 0.1667, 1.0, 0.5019], ["Si", 0.3333, 0.3333, 0.5019], ["Si", 0.5, 0.6667, 0.5019], ["Si", 0.5, 0.1667, 0.5019], ["Si", 0.6667, 0.5, 0.5019], ["Si", 0.8333, 0.8333, 0.5019], ["Si", 0.6667, 1.0, 0.5019], ["Si", 0.8333, 0.3333, 0.5019], ["Si", 0.0, 0.6667, 0.5019], ["Si", 0.0, 0.1667, 0.5019], ["C", 0.1667, 0.6667, 0.4878], ["C", 0.3333, 0.0, 0.4878], ["C", 0.1667, 0.1667, 0.4878], ["C", 0.3333, 0.5, 0.4878], ["C", 0.5, 0.8333, 0.4878], ["C", 0.5, 0.3333, 0.4878], ["C", 0.6667, 0.6667, 0.4878], ["C", 0.8333, 0.0, 0.4878], ["C", 0.6667, 0.1667, 0.4878], ["C", 0.8333, 0.5, 0.4878], ["C", 0.0, 0.8333, 0.4878], ["C", 0.0, 0.3333, 0.4878], ["Si", 0.1667, 0.6667, 0.4454], ["Si", 0.3333, 0.0, 0.4454], ["Si", 0.1667, 0.1667, 0.4454], ["Si", 0.3333, 0.5, 0.4454], ["Si", 0.5, 0.8333, 0.4454], ["Si", 0.5, 0.3333, 0.4454], ["Si", 0.6667, 0.6667, 0.4454], ["Si", 0.8333, 0.0, 0.4454], ["Si", 0.6667, 0.1667, 0.4454], ["Si", 0.8333, 0.5, 0.4454], ["Si", 0.0, 0.8333, 0.4454], ["Si", 0.0, 0.3333, 0.4454], ["C", 1.0, 0.5, 0.4314], ["C", 0.1667, 0.8333, 0.4314], ["C", 0.0, 0.0, 0.4314], ["C", 0.1667, 0.3333, 0.4314], ["C", 0.3333, 0.6667, 0.4314], ["C", 0.3333, 0.1667, 0.4314], ["C", 0.5, 0.5, 0.4314], ["C", 0.6667, 0.8333, 0.4314], ["C", 0.5, 1.0, 0.4314], ["C", 0.6667, 0.3333, 0.4314], ["C", 0.8333, 0.6667, 0.4314], ["C", 0.8333, 0.1667, 0.4314], ["Si", 1.0, 0.5, 0.3889], ["Si", 0.1667, 0.8333, 0.3889], ["Si", 0.0, 0.0, 0.3889], ["Si", 0.1667, 0.3333, 0.3889], ["Si", 0.3333, 0.6667, 0.3889], ["Si", 0.3333, 0.1667, 0.3889], ["Si", 0.5, 0.5, 0.3889], ["Si", 0.6667, 0.8333, 0.3889], ["Si", 0.5, 1.0, 0.3889], ["Si", 0.6667, 0.3333, 0.3889], ["Si", 0.8333, 0.6667, 0.3889], ["Si", 0.8333, 0.1667, 0.3889], ["C", 0.1667, 0.6667, 0.3748], ["C", 0.3333, 0.0, 0.3748], ["C", 0.1667, 0.1667, 0.3748], ["C", 0.3333, 0.5, 0.3748], ["C", 0.5, 0.8333, 0.3748], ["C", 0.5, 0.3333, 0.3748], ["C", 0.6667, 0.6667, 0.3748], ["C", 0.8333, 0.0, 0.3748], ["C", 0.6667, 0.1667, 0.3748], ["C", 0.8333, 0.5, 0.3748], ["C", 0.0, 0.8333, 0.3748], ["C", 0.0, 0.3333, 0.3748], ["H", 0.1667, 0.6667, 0.3508], ["H", 0.3333, 0.0, 0.3508], ["H", 0.1667, 0.1667, 0.3508], ["H", 0.3333, 0.5, 0.3508], ["H", 0.5, 0.8333, 0.3508], ["H", 0.5, 0.3333, 0.3508], ["H", 0.6667, 0.6667, 0.3508], ["H", 0.8333, 0.0, 0.3508], ["H", 0.6667, 0.1667, 0.3508], ["H", 0.8333, 0.5, 0.3508], ["H", 0.0, 0.8333, 0.3508], ["H", 0.0, 0.3333, 0.3508], ["Si", 0.0045, 0.5, 0.0012], ["Si", 0.1684, 0.8431, 0.9992], ["Si", 0.0025, 0.0121, 0.9998], ["Si", 0.1665, 0.3364, 0.0016], ["Si", 0.331, 0.6665, 0.9991], ["Si", 0.3369, 0.1692, 0.0013], ["Si", 0.4899, 0.4941, 0.001], ["Si", 0.6782, 0.8357, 0.9957], ["Si", 0.4988, 0.0018, 0.9991], ["Si", 0.6637, 0.342, 0.9996], ["Si", 0.8452, 0.6689, 0.0004], ["Si", 0.8317, 0.1696, 0.0024], ["C", 0.1677, 0.6733, 0.0136], ["C", 0.3345, 0.0015, 0.0149], ["C", 0.1706, 0.171, 0.0141], ["C", 0.3319, 0.5038, 0.0156], ["C", 0.5053, 0.8342, 0.0105], ["C", 0.4985, 0.3348, 0.0157], ["C", 0.6693, 0.6642, 0.0103], ["C", 0.8328, 0.0011, 0.0147], ["C", 0.6637, 0.1714, 0.0131], ["C", 0.8374, 0.5011, 0.0141], ["C", 0.0012, 0.8408, 0.0132], ["C", 0.9998, 0.3339, 0.0159], ["Si", 0.1672, 0.6683, 0.0562], ["Si", 0.3335, 0.9998, 0.0568], ["Si", 0.1673, 0.1674, 0.0567], ["Si", 0.3329, 0.5007, 0.0571], ["Si", 0.5015, 0.8336, 0.0552], ["Si", 0.4996, 0.3332, 0.0572], ["Si", 0.6674, 0.6668, 0.0555], ["Si", 0.8327, 0.9994, 0.0566], ["Si", 0.6655, 0.1675, 0.0562], ["Si", 0.8339, 0.5, 0.0567], ["Si", 0.0001, 0.8346, 0.0563], ["Si", 0.0001, 0.3335, 0.0574], ["C", 0.1667, 0.5, 0.0705], ["C", 0.3333, 0.8333, 0.0705], ["C", 0.1667, 1.0, 0.0705], ["C", 0.3333, 0.3333, 0.0705], ["C", 0.5, 0.6667, 0.0705], ["C", 0.5, 0.1667, 0.0705], ["C", 0.6667, 0.5, 0.0705], ["C", 0.8333, 0.8333, 0.0705], ["C", 0.6667, 1.0, 0.0705], ["C", 0.8333, 0.3333, 0.0705], ["C", 0.0, 0.6667, 0.0705], ["C", 0.0, 0.1667, 0.0705], ["Si", 0.1667, 0.5, 0.113], ["Si", 0.3333, 0.8333, 0.113], ["Si", 0.1667, 1.0, 0.113], ["Si", 0.3333, 0.3333, 0.113], ["Si", 0.5, 0.6667, 0.113], ["Si", 0.5, 0.1667, 0.113], ["Si", 0.6667, 0.5, 0.113], ["Si", 0.8333, 0.8333, 0.113], ["Si", 0.6667, 1.0, 0.113], ["Si", 0.8333, 0.3333, 0.113], ["Si", 0.0, 0.6667, 0.113], ["Si", 0.0, 0.1667, 0.113], ["C", 0.1667, 0.6667, 0.1272], ["C", 0.3333, 0.0, 0.1272], ["C", 0.1667, 0.1667, 0.1272], ["C", 0.3333, 0.5, 0.1272], ["C", 0.5, 0.8333, 0.1272], ["C", 0.5, 0.3333, 0.1272], ["C", 0.6667, 0.6667, 0.1272], ["C", 0.8333, 0.0, 0.1272], ["C", 0.6667, 0.1667, 0.1272], ["C", 0.8333, 0.5, 0.1272], ["C", 0.0, 0.8333, 0.1272], ["C", 0.0, 0.3333, 0.1272], ["Si", 0.1667, 0.6667, 0.1695], ["Si", 0.3333, 0.0, 0.1695], ["Si", 0.1667, 0.1667, 0.1695], ["Si", 0.3333, 0.5, 0.1695], ["Si", 0.5, 0.8333, 0.1695], ["Si", 0.5, 0.3333, 0.1695], ["Si", 0.6667, 0.6667, 0.1695], ["Si", 0.8333, 0.0, 0.1695], ["Si", 0.6667, 0.1667, 0.1695], ["Si", 0.8333, 0.5, 0.1695], ["Si", 0.0, 0.8333, 0.1695], ["Si", 0.0, 0.3333, 0.1695], ["C", 1.0, 0.5, 0.1835], ["C", 0.1667, 0.8333, 0.1835], ["C", 0.0, 0.0, 0.1835], ["C", 0.1667, 0.3333, 0.1835], ["C", 0.3333, 0.6667, 0.1835], ["C", 0.3333, 0.1667, 0.1835], ["C", 0.5, 0.5, 0.1835], ["C", 0.6667, 0.8333, 0.1835], ["C", 0.5, 1.0, 0.1835], ["C", 0.6667, 0.3333, 0.1835], ["C", 0.8333, 0.6667, 0.1835], ["C", 0.8333, 0.1667, 0.1835], ["Si", 1.0, 0.5, 0.226], ["Si", 0.1667, 0.8333, 0.226], ["Si", 0.0, 0.0, 0.226], ["Si", 0.1667, 0.3333, 0.226], ["Si", 0.3333, 0.6667, 0.226], ["Si", 0.3333, 0.1667, 0.226], ["Si", 0.5, 0.5, 0.226], ["Si", 0.6667, 0.8333, 0.226], ["Si", 0.5, 1.0, 0.226], ["Si", 0.6667, 0.3333, 0.226], ["Si", 0.8333, 0.6667, 0.226], ["Si", 0.8333, 0.1667, 0.226], ["C", 0.1667, 0.6667, 0.2402], ["C", 0.3333, 0.0, 0.2402], ["C", 0.1667, 0.1667, 0.2402], ["C", 0.3333, 0.5, 0.2402], ["C", 0.5, 0.8333, 0.2402], ["C", 0.5, 0.3333, 0.2402], ["C", 0.6667, 0.6667, 0.2402], ["C", 0.8333, 0.0, 0.2402], ["C", 0.6667, 0.1667, 0.2402], ["C", 0.8333, 0.5, 0.2402], ["C", 0.0, 0.8333, 0.2402], ["C", 0.0, 0.3333, 0.2402], ["H", 0.1667, 0.6667, 0.2642], ["H", 0.3333, 0.0, 0.2642], ["H", 0.1667, 0.1667, 0.2642], ["H", 0.3333, 0.5, 0.2642], ["H", 0.5, 0.8333, 0.2642], ["H", 0.5, 0.3333, 0.2642], ["H", 0.6667, 0.6667, 0.2642], ["H", 0.8333, 0.0, 0.2642], ["H", 0.6667, 0.1667, 0.2642], ["H", 0.8333, 0.5, 0.2642], ["H", 0.0, 0.8333, 0.2642], ["H", 0.0, 0.3333, 0.2642], ["Si", 0.1581, 0.4869, 0.9493], ["Si", 0.6865, 0.1872, 0.8418], ["N", 0.8467, 0.2753, 0.8183], ["N", 0.6361, 0.6397, 0.7086], ["Si", 0.0376, 0.7906, 0.9347], ["Si", 0.0847, 0.1645, 0.6758], ["O", 0.3556, 0.9657, 0.8464], ["N", 0.1137, 0.1204, 0.761], ["O", 0.4722, 0.9998, 0.9625], ["Si", 0.2123, 0.2711, 0.7342], ["N", 0.7942, 0.5988, 0.8715], ["Si", 0.7862, 0.518, 0.9415], ["O", 0.7492, 0.3363, 0.7645], ["N", 0.1536, 0.468, 0.912], ["N", 0.8243, 0.5237, 0.8107], ["O", 0.866, 0.9962, 0.8002], ["O", 0.2572, 0.9936, 0.8027], ["O", 0.3009, 0.6351, 0.963], ["Si", 0.543, 0.4701, 0.7292], ["O", 0.8349, 0.445, 0.9162], ["Al", 0.6816, 0.4882, 0.8388], ["O", 0.0943, 0.86, 0.8624], ["O", 0.2341, 0.2559, 0.9061], ["O", 0.1416, 0.3057, 0.6531], ["O", 0.9519, 0.1322, 0.6995], ["N", 0.227, 0.202, 0.7001], ["O", 0.8787, 0.0731, 0.8586], ["O", 0.5611, 0.8759, 0.6981], ["O", 0.9495, 0.6221, 0.7581], ["Si", 0.7103, 0.7251, 0.742], ["O", 0.839, 0.1972, 0.6508], ["O", 0.4257, 0.556, 0.9034], ["O", 0.1148, 0.7952, 0.6526], ["N", 0.5883, 0.0997, 0.8068], ["Si", 0.8158, 0.455, 0.8797], ["N", 0.9235, 0.8271, 0.9127], ["N", 0.6562, 0.3838, 0.9627], ["O", 0.3357, 0.539, 0.8051], ["N", 0.5424, 0.38, 0.697], ["Si", 0.3432, 0.192, 0.8972], ["O", 0.5942, 0.7755, 0.7528], ["O", 0.4886, 0.6816, 0.8504], ["Si", 0.4879, 0.7907, 0.7288], ["O", 0.2179, 0.61, 0.7635], ["N", 0.7284, 0.8591, 0.9573], ["Si", 0.3415, 0.0198, 0.9476], ["O", 0.3714, 0.7739, 0.8897], ["O", 0.1272, 0.6323, 0.7149], ["O", 0.352, 0.1646, 0.9644], ["O", 0.5121, 0.4607, 0.8302], ["Si", 0.2031, 0.5484, 0.7305], ["Si", 0.3891, 0.2172, 0.6863], ["Al", 0.1225, 0.595, 0.8904], ["O", 0.366, 0.6281, 0.7177], ["O", 0.5152, 0.9865, 0.65], ["Al", 0.434, 0.9641, 0.8827], ["O", 0.0018, 0.0447, 0.9635], ["O", 0.4892, 0.3281, 0.9116], ["O", 0.5131, 0.5201, 0.6511], ["O", 0.864, 0.8753, 0.7485], ["Si", 0.4037, 0.5192, 0.8358], ["N", 0.9763, 0.4903, 0.8639], ["O", 0.4422, 0.4567, 0.9656], ["Si", 0.8569, 0.0411, 0.9488], ["O", 0.2655, 0.4214, 0.8585], ["N", 0.9725, 0.5037, 0.6562], ["Si", 0.9249, 0.9953, 0.8335], ["O", 0.0886, 0.7037, 0.9138], ["N", 0.662, 0.8252, 0.8972], ["N", 0.6729, 0.5548, 0.758], ["O", 0.9618, 0.7174, 0.7021], ["O", 0.3784, 0.3917, 0.7439], ["N", 0.8013, 0.6361, 0.655], ["Si", 0.2078, 0.0085, 0.8434], ["Si", 0.9675, 0.6622, 0.6679], ["O", 0.8556, 0.0827, 0.9144], ["Si", 0.6364, 0.5515, 0.6763], ["Si", 0.4113, 0.9678, 0.8113], ["Si", 0.9191, 0.0342, 0.7657], ["O", 0.0211, 0.0238, 0.6533], ["O", 0.8522, 0.8341, 0.8471], ["Si", 0.9185, 0.7747, 0.873], ["O", 0.8279, 0.1587, 0.966], ["N", 0.8469, 0.148, 0.7561], ["Si", 0.9386, 0.4647, 0.8262], ["O", 0.374, 0.1266, 0.755], ["O", 0.4012, 0.078, 0.6959], ["Si", 0.213, 0.0343, 0.7677], ["N", 0.6775, 0.588, 0.9313], ["O", 0.103, 0.5647, 0.8139], ["N", 0.3499, 0.0408, 0.91], ["N", 0.675, 0.3245, 0.8588], ["Si", 0.5216, 0.8473, 0.6634], ["O", 0.657, 0.8371, 0.6492], ["O", 0.6854, 0.322, 0.6521], ["Si", 0.4873, 0.7114, 0.8859], ["Si", 0.7928, 0.5067, 0.7736], ["Si", 0.9288, 0.241, 0.7222], ["Si", 0.753, 0.0072, 0.8847], ["Si", 0.7579, 0.2092, 0.7842], ["O", 0.0178, 0.4915, 0.9645], ["Si", 0.8333, 0.3323, 0.667], ["O", 0.3143, 0.1594, 0.8617], ["O", 0.9076, 0.6651, 0.962], ["O", 0.0965, 0.06, 0.8296], ["Si", 0.7396, 0.7668, 0.9246], ["Si", 0.0505, 0.7135, 0.7311], ["O", 0.3693, 0.7039, 0.6523], ["Al", 0.3715, 0.9992, 0.7297], ["O", 0.4301, 0.8896, 0.7438], ["O", 0.1568, 0.3484, 0.9654], ["N", 0.1134, 0.3631, 0.73], ["O", 0.3528, 0.1961, 0.6507], ["Si", 0.2625, 0.4146, 0.8951], ["N", 0.1747, 0.8807, 0.9605], ["O", 0.1665, 0.884, 0.7442], ["N", 0.6308, 0.0522, 0.8708], ["Si", 0.256, 0.6297, 0.7979], ["O", 0.3601, 0.8027, 0.8039], ["O", 0.8455, 0.3102, 0.7032], ["Si", 0.5357, 0.4242, 0.9417]]}, "structure_after_r2scan": {"lattice_angstrom": [[9.228, 5.328, 0.0], [-9.228, 5.328, 0.0], [0.0, 0.0, 44.563]], "sites_fractional": [["Si", 0.9979, 0.501, 0.6162], ["Si", 0.1572, 0.8267, 0.6162], ["Si", 0.0032, 0.0024, 0.616], ["Si", 0.1622, 0.3281, 0.6163], ["Si", 0.3377, 0.6708, 0.6156], ["Si", 0.3371, 0.17, 0.6148], ["Si", 0.5002, 0.5017, 0.6147], ["Si", 0.6674, 0.8341, 0.6126], ["Si", 0.5012, 0.9977, 0.6137], ["Si", 0.6694, 0.3305, 0.6149], ["Si", 0.8214, 0.6588, 0.6155], ["Si", 0.8331, 0.1689, 0.614], ["C", 0.1671, 0.6659, 0.6022], ["C", 0.3296, 0.9967, 0.6029], ["C", 0.1686, 0.1668, 0.6008], ["C", 0.3301, 0.4981, 0.6028], ["C", 0.5001, 0.8327, 0.5988], ["C", 0.5039, 0.3353, 0.6012], ["C", 0.6641, 0.6662, 0.5998], ["C", 0.8366, 0.0027, 0.6014], ["C", 0.6652, 0.1647, 0.5999], ["C", 0.8326, 0.4992, 0.6004], ["C", 0.9935, 0.8307, 0.602], ["C", 0.0008, 0.3356, 0.6012], ["Si", 0.1666, 0.6661, 0.5591], ["Si", 0.332, 0.9987, 0.5592], ["Si", 0.1669, 0.1667, 0.5587], ["Si", 0.3323, 0.4994, 0.5592], ["Si", 0.4997, 0.8329, 0.5576], ["Si", 0.5013, 0.334, 0.5587], ["Si", 0.6666, 0.6663, 0.558], ["Si", 0.8343, 0.0008, 0.5586], ["Si", 0.6664, 0.1664, 0.5581], ["Si", 0.8331, 0.4997, 0.5585], ["Si", 0.9984, 0.8328, 0.5591], ["Si", 0.0005, 0.3345, 0.5588], ["C", 0.1667, 0.5, 0.5444], ["C", 0.3333, 0.8333, 0.5444], ["C", 0.1667, 1.0, 0.5444], ["C", 0.3333, 0.3333, 0.5444], ["C", 0.5, 0.6667, 0.5444], ["C", 0.5, 0.1667, 0.5444], ["C", 0.6667, 0.5, 0.5444], ["C", 0.8333, 0.8333, 0.5444], ["C", 0.6667, 1.0, 0.5444], ["C", 0.8333, 0.3333, 0.5444], ["C", 0.0, 0.6667, 0.5444], ["C", 0.0, 0.1667, 0.5444], ["Si", 0.1667, 0.5, 0.5019], ["Si", 0.3333, 0.8333, 0.5019], ["Si", 0.1667, 1.0, 0.5019], ["Si", 0.3333, 0.3333, 0.5019], ["Si", 0.5, 0.6667, 0.5019], ["Si", 0.5, 0.1667, 0.5019], ["Si", 0.6667, 0.5, 0.5019], ["Si", 0.8333, 0.8333, 0.5019], ["Si", 0.6667, 1.0, 0.5019], ["Si", 0.8333, 0.3333, 0.5019], ["Si", 0.0, 0.6667, 0.5019], ["Si", 0.0, 0.1667, 0.5019], ["C", 0.1667, 0.6667, 0.4878], ["C", 0.3333, 0.0, 0.4878], ["C", 0.1667, 0.1667, 0.4878], ["C", 0.3333, 0.5, 0.4878], ["C", 0.5, 0.8333, 0.4878], ["C", 0.5, 0.3333, 0.4878], ["C", 0.6667, 0.6667, 0.4878], ["C", 0.8333, 0.0, 0.4878], ["C", 0.6667, 0.1667, 0.4878], ["C", 0.8333, 0.5, 0.4878], ["C", 0.0, 0.8333, 0.4878], ["C", 0.0, 0.3333, 0.4878], ["Si", 0.1667, 0.6667, 0.4454], ["Si", 0.3333, 0.0, 0.4454], ["Si", 0.1667, 0.1667, 0.4454], ["Si", 0.3333, 0.5, 0.4454], ["Si", 0.5, 0.8333, 0.4454], ["Si", 0.5, 0.3333, 0.4454], ["Si", 0.6667, 0.6667, 0.4454], ["Si", 0.8333, 0.0, 0.4454], ["Si", 0.6667, 0.1667, 0.4454], ["Si", 0.8333, 0.5, 0.4454], ["Si", 0.0, 0.8333, 0.4454], ["Si", 0.0, 0.3333, 0.4454], ["C", 1.0, 0.5, 0.4314], ["C", 0.1667, 0.8333, 0.4314], ["C", 0.0, 0.0, 0.4314], ["C", 0.1667, 0.3333, 0.4314], ["C", 0.3333, 0.6667, 0.4314], ["C", 0.3333, 0.1667, 0.4314], ["C", 0.5, 0.5, 0.4314], ["C", 0.6667, 0.8333, 0.4314], ["C", 0.5, 1.0, 0.4314], ["C", 0.6667, 0.3333, 0.4314], ["C", 0.8333, 0.6667, 0.4314], ["C", 0.8333, 0.1667, 0.4314], ["Si", 1.0, 0.5, 0.3889], ["Si", 0.1667, 0.8333, 0.3889], ["Si", 0.0, 0.0, 0.3889], ["Si", 0.1667, 0.3333, 0.3889], ["Si", 0.3333, 0.6667, 0.3889], ["Si", 0.3333, 0.1667, 0.3889], ["Si", 0.5, 0.5, 0.3889], ["Si", 0.6667, 0.8333, 0.3889], ["Si", 0.5, 1.0, 0.3889], ["Si", 0.6667, 0.3333, 0.3889], ["Si", 0.8333, 0.6667, 0.3889], ["Si", 0.8333, 0.1667, 0.3889], ["C", 0.1667, 0.6667, 0.3748], ["C", 0.3333, 0.0, 0.3748], ["C", 0.1667, 0.1667, 0.3748], ["C", 0.3333, 0.5, 0.3748], ["C", 0.5, 0.8333, 0.3748], ["C", 0.5, 0.3333, 0.3748], ["C", 0.6667, 0.6667, 0.3748], ["C", 0.8333, 0.0, 0.3748], ["C", 0.6667, 0.1667, 0.3748], ["C", 0.8333, 0.5, 0.3748], ["C", 0.0, 0.8333, 0.3748], ["C", 0.0, 0.3333, 0.3748], ["H", 0.1667, 0.6667, 0.3508], ["H", 0.3333, 0.0, 0.3508], ["H", 0.1667, 0.1667, 0.3508], ["H", 0.3333, 0.5, 0.3508], ["H", 0.5, 0.8333, 0.3508], ["H", 0.5, 0.3333, 0.3508], ["H", 0.6667, 0.6667, 0.3508], ["H", 0.8333, 0.0, 0.3508], ["H", 0.6667, 0.1667, 0.3508], ["H", 0.8333, 0.5, 0.3508], ["H", 0.0, 0.8333, 0.3508], ["H", 0.0, 0.3333, 0.3508], ["Si", 0.0037, 0.4976, 0.001], ["Si", 0.1673, 0.8398, 0.9991], ["Si", 0.002, 0.0092, 0.9998], ["Si", 0.1659, 0.3338, 0.0014], ["Si", 0.3301, 0.6638, 0.999], ["Si", 0.3365, 0.1671, 0.0011], ["Si", 0.4899, 0.4921, 0.0007], ["Si", 0.6774, 0.8333, 0.9958], ["Si", 0.498, 0.999, 0.9991], ["Si", 0.6633, 0.3393, 0.9996], ["Si", 0.8438, 0.6662, 0.0001], ["Si", 0.8312, 0.1669, 0.002], ["C", 0.1671, 0.6709, 0.0135], ["C", 0.3338, 0.9993, 0.0149], ["C", 0.1702, 0.1688, 0.014], ["C", 0.3317, 0.5016, 0.0154], ["C", 0.5042, 0.8319, 0.0105], ["C", 0.4981, 0.3328, 0.0156], ["C", 0.6685, 0.6621, 0.0105], ["C", 0.8324, 0.9992, 0.0147], ["C", 0.6635, 0.1689, 0.013], ["C", 0.8369, 0.4992, 0.0141], ["C", 0.0001, 0.8381, 0.0131], ["C", 0.9989, 0.3314, 0.0157], ["Si", 0.1671, 0.6679, 0.0561], ["Si", 0.3333, 0.9994, 0.0567], ["Si", 0.1673, 0.1671, 0.0565], ["Si", 0.3329, 0.5003, 0.0569], ["Si", 0.5012, 0.8329, 0.0551], ["Si", 0.4994, 0.3327, 0.057], ["Si", 0.6672, 0.6661, 0.0554], ["Si", 0.8326, 0.9991, 0.0565], ["Si", 0.6654, 0.1671, 0.056], ["Si", 0.8339, 0.4996, 0.0565], ["Si", 0.9998, 0.8342, 0.0562], ["Si", 0.9998, 0.3329, 0.0572], ["C", 0.1667, 0.5, 0.0705], ["C", 0.3333, 0.8333, 0.0705], ["C", 0.1667, 1.0, 0.0705], ["C", 0.3333, 0.3333, 0.0705], ["C", 0.5, 0.6667, 0.0705], ["C", 0.5, 0.1667, 0.0705], ["C", 0.6667, 0.5, 0.0705], ["C", 0.8333, 0.8333, 0.0705], ["C", 0.6667, 1.0, 0.0705], ["C", 0.8333, 0.3333, 0.0705], ["C", 0.0, 0.6667, 0.0705], ["C", 0.0, 0.1667, 0.0705], ["Si", 0.1667, 0.5, 0.113], ["Si", 0.3333, 0.8333, 0.113], ["Si", 0.1667, 1.0, 0.113], ["Si", 0.3333, 0.3333, 0.113], ["Si", 0.5, 0.6667, 0.113], ["Si", 0.5, 0.1667, 0.113], ["Si", 0.6667, 0.5, 0.113], ["Si", 0.8333, 0.8333, 0.113], ["Si", 0.6667, 1.0, 0.113], ["Si", 0.8333, 0.3333, 0.113], ["Si", 0.0, 0.6667, 0.113], ["Si", 0.0, 0.1667, 0.113], ["C", 0.1667, 0.6667, 0.1272], ["C", 0.3333, 0.0, 0.1272], ["C", 0.1667, 0.1667, 0.1272], ["C", 0.3333, 0.5, 0.1272], ["C", 0.5, 0.8333, 0.1272], ["C", 0.5, 0.3333, 0.1272], ["C", 0.6667, 0.6667, 0.1272], ["C", 0.8333, 0.0, 0.1272], ["C", 0.6667, 0.1667, 0.1272], ["C", 0.8333, 0.5, 0.1272], ["C", 0.0, 0.8333, 0.1272], ["C", 0.0, 0.3333, 0.1272], ["Si", 0.1667, 0.6667, 0.1695], ["Si", 0.3333, 0.0, 0.1695], ["Si", 0.1667, 0.1667, 0.1695], ["Si", 0.3333, 0.5, 0.1695], ["Si", 0.5, 0.8333, 0.1695], ["Si", 0.5, 0.3333, 0.1695], ["Si", 0.6667, 0.6667, 0.1695], ["Si", 0.8333, 0.0, 0.1695], ["Si", 0.6667, 0.1667, 0.1695], ["Si", 0.8333, 0.5, 0.1695], ["Si", 0.0, 0.8333, 0.1695], ["Si", 0.0, 0.3333, 0.1695], ["C", 1.0, 0.5, 0.1835], ["C", 0.1667, 0.8333, 0.1835], ["C", 0.0, 0.0, 0.1835], ["C", 0.1667, 0.3333, 0.1835], ["C", 0.3333, 0.6667, 0.1835], ["C", 0.3333, 0.1667, 0.1835], ["C", 0.5, 0.5, 0.1835], ["C", 0.6667, 0.8333, 0.1835], ["C", 0.5, 1.0, 0.1835], ["C", 0.6667, 0.3333, 0.1835], ["C", 0.8333, 0.6667, 0.1835], ["C", 0.8333, 0.1667, 0.1835], ["Si", 1.0, 0.5, 0.226], ["Si", 0.1667, 0.8333, 0.226], ["Si", 0.0, 0.0, 0.226], ["Si", 0.1667, 0.3333, 0.226], ["Si", 0.3333, 0.6667, 0.226], ["Si", 0.3333, 0.1667, 0.226], ["Si", 0.5, 0.5, 0.226], ["Si", 0.6667, 0.8333, 0.226], ["Si", 0.5, 1.0, 0.226], ["Si", 0.6667, 0.3333, 0.226], ["Si", 0.8333, 0.6667, 0.226], ["Si", 0.8333, 0.1667, 0.226], ["C", 0.1667, 0.6667, 0.2402], ["C", 0.3333, 0.0, 0.2402], ["C", 0.1667, 0.1667, 0.2402], ["C", 0.3333, 0.5, 0.2402], ["C", 0.5, 0.8333, 0.2402], ["C", 0.5, 0.3333, 0.2402], ["C", 0.6667, 0.6667, 0.2402], ["C", 0.8333, 0.0, 0.2402], ["C", 0.6667, 0.1667, 0.2402], ["C", 0.8333, 0.5, 0.2402], ["C", 0.0, 0.8333, 0.2402], ["C", 0.0, 0.3333, 0.2402], ["H", 0.1667, 0.6667, 0.2642], ["H", 0.3333, 0.0, 0.2642], ["H", 0.1667, 0.1667, 0.2642], ["H", 0.3333, 0.5, 0.2642], ["H", 0.5, 0.8333, 0.2642], ["H", 0.5, 0.3333, 0.2642], ["H", 0.6667, 0.6667, 0.2642], ["H", 0.8333, 0.0, 0.2642], ["H", 0.6667, 0.1667, 0.2642], ["H", 0.8333, 0.5, 0.2642], ["H", 0.0, 0.8333, 0.2642], ["H", 0.0, 0.3333, 0.2642], ["Si", 0.1575, 0.4833, 0.9491], ["Si", 0.6874, 0.1788, 0.8418], ["N", 0.8457, 0.267, 0.8184], ["N", 0.6396, 0.6335, 0.7086], ["Si", 0.0385, 0.7863, 0.9345], ["Si", 0.0856, 0.1604, 0.6756], ["O", 0.3553, 0.9605, 0.8465], ["N", 0.1139, 0.1127, 0.7606], ["O", 0.4712, 0.9949, 0.9624], ["Si", 0.2137, 0.2637, 0.7342], ["N", 0.798, 0.5917, 0.8716], ["Si", 0.7877, 0.5128, 0.9412], ["O", 0.7483, 0.3276, 0.7648], ["N", 0.1534, 0.4631, 0.912], ["N", 0.8264, 0.5166, 0.8109], ["O", 0.8665, 0.9878, 0.8001], ["O", 0.2555, 0.9833, 0.8026], ["O", 0.3, 0.6322, 0.9628], ["Si", 0.5454, 0.4627, 0.7289], ["O", 0.8379, 0.4394, 0.9165], ["Al", 0.6845, 0.4799, 0.8392], ["O", 0.0945, 0.8531, 0.8625], ["O", 0.2317, 0.2479, 0.9065], ["O", 0.1421, 0.3022, 0.653], ["O", 0.9532, 0.1284, 0.6993], ["N", 0.2267, 0.1957, 0.6998], ["O", 0.8756, 0.0639, 0.8584], ["O", 0.5613, 0.8707, 0.6982], ["O", 0.9504, 0.6093, 0.7578], ["Si", 0.711, 0.7176, 0.7423], ["O", 0.8407, 0.1946, 0.6505], ["O", 0.4245, 0.5475, 0.9035], ["O", 0.1132, 0.7913, 0.6522], ["N", 0.5873, 0.0904, 0.807], ["Si", 0.823, 0.4501, 0.8799], ["N", 0.9231, 0.8212, 0.9126], ["N", 0.657, 0.3812, 0.9627], ["O", 0.3364, 0.5281, 0.8053], ["N", 0.5417, 0.3746, 0.6962], ["Si", 0.3426, 0.1862, 0.8974], ["O", 0.5945, 0.768, 0.7527], ["O", 0.4884, 0.6721, 0.8504], ["Si", 0.4885, 0.7838, 0.7289], ["O", 0.2301, 0.6086, 0.7632], ["N", 0.729, 0.8546, 0.9574], ["Si", 0.3409, 0.0156, 0.9478], ["O", 0.3634, 0.7605, 0.8886], ["O", 0.1305, 0.6256, 0.7151], ["O", 0.353, 0.1612, 0.9643], ["O", 0.5142, 0.4518, 0.831], ["Si", 0.2075, 0.5424, 0.7304], ["Si", 0.3887, 0.2104, 0.6862], ["Al", 0.1334, 0.5977, 0.89], ["O", 0.3691, 0.6215, 0.7168], ["O", 0.5171, 0.9843, 0.6499], ["Al", 0.4321, 0.9563, 0.8828], ["O", 0.0018, 0.0411, 0.9635], ["O", 0.488, 0.3227, 0.9116], ["O", 0.5136, 0.5173, 0.651], ["O", 0.8645, 0.8679, 0.7487], ["Si", 0.4043, 0.509, 0.8361], ["N", 0.9841, 0.4885, 0.8639], ["O", 0.444, 0.4546, 0.9652], ["Si", 0.8568, 0.036, 0.9488], ["O", 0.2656, 0.4127, 0.8588], ["N", 0.9727, 0.5003, 0.656], ["Si", 0.9244, 0.9873, 0.8336], ["O", 0.0901, 0.6997, 0.9137], ["N", 0.6582, 0.8174, 0.8975], ["N", 0.6754, 0.5473, 0.7578], ["O", 0.9632, 0.7083, 0.7022], ["O", 0.3808, 0.3828, 0.7437], ["N", 0.8019, 0.6328, 0.6549], ["Si", 0.2076, 0.0016, 0.8437], ["Si", 0.9677, 0.6579, 0.6678], ["O", 0.8557, 0.0739, 0.9141], ["Si", 0.6368, 0.5472, 0.6761], ["Si", 0.4097, 0.9586, 0.8114], ["Si", 0.9198, 0.0276, 0.7657], ["O", 0.0208, 0.0205, 0.6529], ["O", 0.8519, 0.826, 0.8471], ["Si", 0.9188, 0.7679, 0.8731], ["O", 0.8264, 0.1532, 0.9656], ["N", 0.8476, 0.1413, 0.7559], ["Si", 0.9405, 0.4565, 0.8264], ["O", 0.374, 0.1187, 0.7553], ["O", 0.4015, 0.072, 0.6962], ["Si", 0.2126, 0.0265, 0.7678], ["N", 0.6792, 0.5829, 0.9308], ["O", 0.101, 0.5501, 0.8121], ["N", 0.3494, 0.0348, 0.9101], ["N", 0.6821, 0.3188, 0.8592], ["Si", 0.5221, 0.8446, 0.6635], ["O", 0.657, 0.8346, 0.649], ["O", 0.6876, 0.3186, 0.6519], ["Si", 0.4852, 0.7017, 0.8858], ["Si", 0.7936, 0.4985, 0.7739], ["Si", 0.9307, 0.2362, 0.7223], ["Si", 0.7509, 0.9989, 0.8847], ["Si", 0.7571, 0.2006, 0.7845], ["O", 0.0177, 0.4884, 0.9644], ["Si", 0.8353, 0.3288, 0.667], ["O", 0.3139, 0.1539, 0.8619], ["O", 0.908, 0.6611, 0.9618], ["O", 0.0963, 0.0521, 0.8296], ["Si", 0.7393, 0.7612, 0.9248], ["Si", 0.0518, 0.7045, 0.7313], ["O", 0.3696, 0.7025, 0.6521], ["Al", 0.3732, 0.9933, 0.73], ["O", 0.4315, 0.8833, 0.7439], ["O", 0.1569, 0.3454, 0.9652], ["N", 0.1157, 0.3571, 0.73], ["O", 0.3532, 0.1897, 0.6506], ["Si", 0.2603, 0.4066, 0.8955], ["N", 0.1739, 0.8774, 0.9604], ["O", 0.1661, 0.8753, 0.7443], ["N", 0.6279, 0.0421, 0.8708], ["Si", 0.2578, 0.6198, 0.798], ["O", 0.3582, 0.7922, 0.8054], ["O", 0.848, 0.3062, 0.7031], ["Si", 0.537, 0.4207, 0.9415]]}, "definitions": "The barrier for holes is the channel's valence edge less the insulator's, and that for electrons is the insulator's conduction edge less the channel's. By our own rule, the glass's valence edge passes over one filled level for every 20 anions, which in oxides usually puts it 0.2 to 0.7 eV under the highest, and with nitrogen can put it further. Its conduction edge passes over up to as many empty levels that are spread over fewer than ten atoms.", "run_times": ["r²SCAN and HSE06 on the channel's crystal (8 atoms): 8 s on 16 vCPUs (Intel Xeon).", "melt, quench and vibrations of the glass with PET-MAD, 6 runs (121 atoms): 1,968 to 2,342 s each on 4 vCPUs (AMD EPYC).", "r²SCAN relaxation of the glass in the DFT code, 6 runs (121 atoms): 79 to 375 s each on 16 vCPUs (AMD EPYC, Intel Xeon).", "levels of the glass in the DFT code, once with HSE06 and twice with dielectric-dependent PBE0, 6 runs (121 atoms): 205 to 461 s each on 16 vCPUs (AMD EPYC, Intel Xeon).", "melt and quench of the insulator on the channel with PET-MAD, 10 runs (289 atoms): 1,358 to 1,870 s each on 16 vCPUs (AMD EPYC).", "r²SCAN relaxation of the stack in the DFT code, 10 runs (385 atoms): 147 to 444 s each on 16 vCPUs (AMD EPYC, Intel Xeon)."]}